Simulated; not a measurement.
{"formula": "CsTaOCl4", "space_group": "C2", "property": "relaxed structure and formation energy", "method": {"name": "r²SCAN+rVV10", "program": "dft"}, "notes": ["The values with spin–orbit coupling rest on a further run, with no atom moved. All the others leave it out.", "The hull is built from a list of measured and predicted phases of these elements, in the same method. Most of those were relaxed by a learned potential and then loosely by DFT, which in a few left the potential's cell as it was.", "In our tests the cohesive energies of 22 transition metals missed by 0.4 eV per atom on average, and a compound carries its elements' errors in proportion.", "A label such as Cl1 counts that element's sites, in the structure's order.", "The formation energy is relative to bcc Cs, bcc Ta, O₂ molecules and Cl₂ molecules.", "Our list of phases has no other structure of this formula, so none was compared.", "The gap of a halide in r²SCAN+rVV10 is typically 25 to 35% too narrow, by our tests."], "structure": {"cell": {"a": 12.133, "b": 3.934, "c": 8.044, "beta": 111.26}, "sites": [["Cs", "2a", 0, 0, 0], ["Ta", "2b", 0, 0.4558, 0.5], ["O", "2b", 0, 0.9951, 0.5], ["Cl", "4c", 0.141, 0.5049, 0.3603], ["Cl", "4c", 0.1552, 0.5022, 0.7878]], "relaxed_in": "r²SCAN+rVV10", "before_relaxation": {"source": "a calculated one from the Open Quantum Materials Database", "space_group": "C2", "cell": {"a": 13.498, "b": 4.006, "c": 8.085, "beta": 111.51}, "sites": [["Cs", "2a", 0, 0, 0], ["Ta", "2b", 0, 0.4521, 0.5], ["O", "2b", 0, 0.9966, 0.5], ["Cl", "4c", 0.132, 0.5057, 0.3689], ["Cl", "4c", 0.1369, 0.5041, 0.7902]]}}, "values": {"formation_energy_eV_per_atom": -2.204, "energy_above_hull_meV_per_atom": 25, "cohesive_energy_eV_per_atom": 4.66, "band_gap_eV": 3.34, "gap_is_direct": false, "least_direct_gap_eV": 3.52, "density_g_per_cm3": 4.38, "volume_Å3_per_atom": 25.56, "magnetic_order": "none", "formation_energy_with_spin_orbit_eV_per_atom": -2.201, "band_gap_with_spin_orbit_eV": 3.3, "least_direct_gap_with_spin_orbit_eV": 3.44, "dimensions_of_bonding": 3, "is_polar": true, "nearest_neighbours_Å": {"Ta–O": 1.81, "Ta–Cl": 2.37, "Cs–Cl": 3.4}, "neighbours": {"Cs": "10 Cl at 3.40 to 3.90 Å", "Ta": "2 O at 1.81 and 2.12 Å (180° apart) and 4 Cl (2 at 2.37 and 2 at 2.40 Å) [TaO₂Cl₄ octahedron, uneven bonds, angles 85 to 95°]", "O": "2 Ta at 1.81 and 2.12 Å (180° apart)", "Cl1": "1 Ta at 2.37 Å and 2 Cs at 3.40 and 3.42 Å", "Cl2": "1 Ta at 2.40 Å and 3 Cs (1 at 3.55, 1 at 3.56 and 1 at 3.90 Å)"}, "shortest_distances_of_other_pairs_Å": {"Cs–Cs": 3.93, "Ta–Ta": 3.93, "Cs–O": 4.02}, "lowest_mixture_of_other_formulas": [{"formula": "Cs2Ta3O5Cl7", "space_group": "C2/c", "share_of_atoms": 0.486, "formation_energy_eV_per_atom": -2.502, "structure_is_by_analogy": true}, {"formula": "CsTaCl6", "space_group": "C2/c", "share_of_atoms": 0.457, "formation_energy_eV_per_atom": -1.925, "structure_is_from": "the Materials Project"}, {"formula": "CsCl", "space_group": "Pm-3m", "share_of_atoms": 0.057, "formation_energy_eV_per_atom": -2.341, "structure_is_from": "the Materials Project"}], "energy_above_that_mixture_meV_per_atom": 25}, "notes_on_the_results": {"notes": ["DFT reaches this structure both by itself and after a learned potential has taken the relaxation's first steps. No distortion of lower symmetry was looked for, except any that an order of spins or orbitals brings, so the crystal may be unstable against one.", "Through its 2 O and 4 Cl, Ta shares corners with 2 Ta (Ta–O–Ta 180°). That count leaves out Cs.", "The crystal's strongest bonds, judged by their lengths, formed layers before its relaxation, and now form a three-dimensional network. A bond that joins them, Cs–Cl, has shortened from 4.56 to 3.90 Å.", "No moments survive from a start with parallel spins.", "The band gap is indirect, from a point near k = (1, 0.35, 0) to the zone-boundary point k = (1, 0, 0). The least direct gap lies at Γ. Here k is in the reciprocal axes of the conventional cell."], "on_the_method": {"known_error": "On compounds with a large volume per atom in our tests, it missed measured formation enthalpies by 0.06 eV per atom and volumes by 1.7% on average. Its competing phases and elements may have used any of our builds. Put on one zero, their energies agreed within 0.13 meV per atom in nine of ten, but about one magnetic run in fifty ended in another state."}}, "run_times": {"relaxation_and_ground_state": ["The learned potential PET-MAD, first guess at the structure, which DFT may not use (7 atoms): 11 s on 4 vCPUs (Intel Xeon).", "r²SCAN+rVV10 single point, 4 runs (7 atoms): from 8 s (36 k-points) to 16 s (240 k-points) on 4 vCPUs (Intel Xeon), summing to 55 s.", "r²SCAN+rVV10 relaxation, 3 runs (7 atoms): from 10 s (36 k-points, 2 steps) to 27 s (60 k-points, 7 steps) on 4 vCPUs (Intel Xeon), summing to 54 s.", "r²SCAN+rVV10 single point with band energies, 3 runs (7 atoms, 60 k-points): from 9 s (bands at 15 k-points) to 29 s (bands at 87 k-points) on 4 vCPUs (Intel Xeon), summing to 48 s.", "r²SCAN+rVV10+SOC single point with band energies (7 atoms, 36 k-points, bands at 11 k-points): 7 s on 16 vCPUs (Intel Xeon).", "Together these used 13 vCPU-minutes."]}}